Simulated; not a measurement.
{"formula": "CaCr4C4", "space_group": "I4/m", "property": "Bader charges", "method": {"name": "r²SCAN, with Bader's analysis of the density", "program": "our DFT code", "known_error": "In our tests on over 100 crystals, our DFT code's and VASP's mean charges of an element differed by 0.01 e in the median, and by about 0.3 e at most, in perchlorates, where our DFT code's match a calculation with all the electrons."}, "notes": ["A Bader charge is not an oxidation state: in a salt it's usually smaller, and in an alloy it also counts how the atoms share the space.", "Our own script averages the atoms' charges, and gives any maximum of the density on a bond between two like atoms of a non-metal or metalloid to those atoms.", "Electrons between the atoms, as in an electride, count as an atom's unless the density has a maximum there.", "The remaining notes are on the crystal's structure and ground state.", "r²SCAN puts the magnetic metals Cr, Fe and Co too low in energy beside many of their compounds, so one that has been made can seem unstable, most of all where that element is among its competing phases.", "r²SCAN can give a metal moments that are too large, or that the real one lacks, and can choose the wrong order."], "values": {"mean_charges_e": {"Ca": 1.4, "Cr": 1.18, "C": -1.53}, "mean_basin_volumes_Å3": {"Ca": 11.3, "Cr": 9.3, "C": 12.2}}, "structure": {"cell": {"a": 7.666, "c": 3.305}, "sites": [["Ca", "2a", 0, 0, 0], ["Cr", "8h", 0.1767, 0.3647, 0], ["C", "8h", 0.2465, 0.6007, 0]], "relaxed_in": "r²SCAN", "starting_structure": "a calculated one, made by putting other elements into a structure from the Materials Project or the Crystallography Open Database and relaxing it with the learned potential PET-OMat"}, "ground_state": {"method": "r²SCAN", "program": "our DFT code", "energy_above_hull_meV_per_atom": 11, "magnetic_order": "ferromagnetic"}, "run_times": {"this_property": ["Our DFT code, r²SCAN single point with Bader charges (9 atoms, 1,296 k-points, spin-polarised): 32 s on 16 vCPUs (AMD EPYC)."]}}